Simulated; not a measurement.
{"formula": "CsGeF5", "space_group": "Imma", "property": "effective masses", "method": {"name": "r²SCAN without spin–orbit coupling or phonons, as the bare bands' conductivity masses, averaged over each edge's carriers at 300 K", "program": "The DFT code and BoltzTraP2 26.3.1", "known_error": "We have no test on bands as narrow as its holes', whose masses depend strongly on the functional, and whose real carriers often hop as small polarons, while in our tests the electrons' masses of 12 semiconductors were 8% off HSE06's."}, "notes": ["A carrier's mass is the harmonic mean over directions.", "The distance to the next band is the least at one k-point, among the states within 0.1 eV of the edge.", "Values are capped at 50 mₑ. A heavier mass is only rough, and the interpolation's noise can make it far too light.", "Coordinates of k are in the reciprocal axes of the conventional cell.", "The remaining notes are on the crystal's structure and ground state.", "The gap of a halide in r²SCAN is typically 25 to 35% too narrow, by our tests."], "caution": "The crystal's structure or ground state is in some doubt; see the notes after the results.", "structure": {"cell": {"a": 7.585, "b": 8.263, "c": 8.155}, "sites": [["Cs", "4e", 0, 0.25, 0.7225], ["Ge", "4c", 0.25, 0.25, 0.25], ["F", "4e", 0, 0.25, 0.2961], ["F", "8g", 0.25, 0.0365, 0.25], ["F", "8i", 0.2108, 0.25, 0.0371]], "relaxed_in": "r²SCAN", "starting_structure": "a calculated one from the Alexandria database"}, "values": {"electron_mass_mₑ": 0.7, "electron_masses_by_direction_mₑ": {"along a": 0.56, "along c": 0.8, "along b": 0.8}, "electron_density_of_states_mass_mₑ": 0.69, "effective_density_of_conduction_states_at_300_K_per_cm3": 1.4e+19, "conduction_bottom_at": "Γ", "distance_to_the_next_conduction_band_eV": 2.4, "hole_mass_mₑ": 9.3, "hole_masses_by_direction_mₑ": {"along b": 6.2, "along c": 6.3, "along a": "over 50"}, "hole_density_of_states_mass_mₑ": 12, "effective_density_of_valence_states_at_300_K_per_cm3": 1e+21, "valence_top_at": "zone-boundary point k = (0, 1, 0)", "distance_to_the_next_valence_band_eV": 0.02}, "ground_state": {"method": "r²SCAN", "program": "dft", "energy_above_hull_meV_per_atom": 28, "magnetic_order": "none"}, "notes_on_the_results": {"notes": ["Holes, whose edge lies at the zone-boundary point k = (0, 1, 0): 6.17 mₑ along b, 6.34 along c and 340 along a, with a harmonic mean of 9.29. Their density-of-states mass, with all bands and valleys, is 12.0 mₑ. At the edge's own wavevector, the next band lies 0.27 eV lower. Among the states within 0.1 eV of the edge, that vertical distance falls to about 0.02 eV.", "The remaining notes are on the crystal's structure and ground state.", "The crystal lies 28 meV per atom above another structure of this formula, one built by analogy with a form of RbCrF₅, in space group Pmc2_1."]}, "run_times": {"this_property": ["r²SCAN single point with band energies (14 atoms, 32 k-points, bands at 46 k-points): 19 s on 4 vCPUs (Intel Xeon).", "r²SCAN single point with band energies, 4 runs (14 atoms, 32 k-points): from 10 s (bands at 132 k-points) to 42 s (bands at 320 k-points) on 16 vCPUs, summing to 89 s.", "BoltzTraP2, band interpolation and Boltzmann transport (14 atoms, 4 bands, 410 irreducible k-points): 4 s on 4 vCPUs (AMD EPYC).", "Together these used 25 vCPU-minutes."]}}